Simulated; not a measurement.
{"formula": "NbON", "space_group": "P2_1/c", "property": "lattice thermal conductivity", "of": {"temperature_K": 300}, "method": {"name": "the phonons' Boltzmann equation with three-phonon, four-phonon and isotope scattering, and wave-like tunnelling between branches, on forces from r²SCAN", "program": "The DFT code, phono3py 4.13 and FourPhonon 1.3, with our own scripts for the force constants", "known_error": "In our test of r²SCAN near 300 K on 44 crystals that are bonded in three dimensions, it lay typically 13% above single crystals' measured values and 50% above polycrystals', and one in ten was off by a factor of 2."}, "notes": ["The crystal is taken as perfectly ordered, and any mixing of its elements on one kind of site, as in a solid solution, would usually lower the conductivity, and greatly if their masses differ widely.", "The conductivity is a mean over directions, for the perfect lattice as it is at 0 K, whether or not that survives to this temperature.", "The force constants were fitted to the forces in 118 randomly displaced supercells, with Born charges found by perturbation theory with r²SCAN.", "The strongest bonds set the cubic forces' share, which says little of a loosely held atom.", "The carriers' medians are weighted by the heat that each mode carries, and that of the free path needn't be the product of the other two. These medians follow whichever modes still carry the heat, so more scattering can raise them.", "Branches are counted from the lowest at each wavevector.", "The phonons' mesh has 729 wavevectors, and a listed mode's share of the heat is that of all its equivalent wavevectors together. The modes nearest Γ also stand for the longer waves that the mesh misses, so their shares, and those of the lowest frequencies, depend on the mesh.", "Tunnelling between branches is in the conductivity, and is left out of the shares of the heat and of the medians.", "The grains' walls are taken to scatter every phonon. The values by axis within one grain have the bulk crystal's tunnelling.", "Wavevectors q are in the reciprocal axes of the conventional cell.", "The remaining notes are on the crystal's structure and ground state.", "The gap in r²SCAN is typically 20 to 30% too narrow, by our tests."], "structure": {"cell": {"a": 4.982, "b": 5.04, "c": 5.197, "beta": 99.72}, "sites": [["Nb", "4e", 0.2074, 0.0483, 0.2804], ["O", "4e", 0.4394, 0.1782, 0.6503], ["N", "4e", 0.0547, 0.7451, 0.5253]], "relaxed_in": "r²SCAN", "starting_structure": "a measured one from the Crystallography Open Database"}, "values": {"conductivity_W_per_m_K": 20, "conductivity_by_axis_W_per_m_K": {"a": 19, "b": 20, "c": 19}, "principal_conductivities_W_per_m_K": [19, 20, 20], "isotopically_pure_conductivity_W_per_m_K": 20, "conductivity_in_100_nm_grains_W_per_m_K": 12, "conductivity_by_axis_within_one_100_nm_grain_W_per_m_K": {"a": 11, "b": 13, "c": 12}, "frequency_below_which_heat_is_carried_in_100_nm_grains_cm-1": {"50%": 137, "90%": 332}, "percent_of_heat_by_the_lowest_three_branches_in_100_nm_grains": 60, "lattice_thermal_diffusivity_mm2_per_s": 7.2, "isochoric_heat_capacity_MJ_per_m3_K": 2.75, "heat_carriers": {"median_free_path_nm": 52, "median_speed_km_per_s": 4.1, "median_lifetime_ps": 11, "percent_of_heat_capacity_that_carries_half_the_heat": 1.5}, "frequency_below_which_heat_is_carried_cm-1": {"50%": 105, "90%": 265}, "percent_of_heat_by_frequency_cm-1": {"0 to 50": 12, "50 to 100": 36, "100 to 150": 23, "150 to 200": 10, "200 to 250": 7, "250 to 300": 4, "300 to 350": 2, "350 to 400": 0, "400 to 450": 1, "over 450": 4}, "percent_of_heat_by_branch": {"1": 24, "2": 29, "3": 21, "4": 3, "5": 2, "6": 2, "7 to 36": 18}, "modes_that_carry_the_most_heat": [{"branch": 3, "at": "q = (0, 1/9, 0)", "equivalent_wavevectors": 2, "frequency_cm-1": 66, "speed_km_per_s": 8.8, "lifetime_ps": 37, "percent_of_heat": 2.4}, {"branch": 3, "at": "q = (1/9, 0, 0)", "equivalent_wavevectors": 2, "frequency_cm-1": 63, "speed_km_per_s": 8.3, "lifetime_ps": 39, "percent_of_heat": 2.3}, {"branch": 3, "at": "q = (0, 0, 1/9)", "equivalent_wavevectors": 2, "frequency_cm-1": 60, "speed_km_per_s": 8.3, "lifetime_ps": 36, "percent_of_heat": 2.0}, {"branch": 2, "at": "q = (0, 1/9, 1/9)", "equivalent_wavevectors": 4, "frequency_cm-1": 50, "speed_km_per_s": 4.8, "lifetime_ps": 59, "percent_of_heat": 1.9}, {"branch": 2, "at": "q = (1/9, 0, −1/9)", "equivalent_wavevectors": 2, "frequency_cm-1": 46, "speed_km_per_s": 5.4, "lifetime_ps": 76, "percent_of_heat": 1.8}, {"branch": 2, "at": "q = (0, 0, 1/9)", "equivalent_wavevectors": 2, "frequency_cm-1": 28, "speed_km_per_s": 4.8, "lifetime_ps": 95, "percent_of_heat": 1.8}, {"branch": 2, "at": "q = (1/9, 1/9, 0)", "equivalent_wavevectors": 4, "frequency_cm-1": 51, "speed_km_per_s": 4.7, "lifetime_ps": 56, "percent_of_heat": 1.7}, {"branch": 3, "at": "q = (1/9, 1/9, 0)", "equivalent_wavevectors": 4, "frequency_cm-1": 90, "speed_km_per_s": 8.2, "lifetime_ps": 15, "percent_of_heat": 1.5}], "heat_capacity_weighted_anharmonic_linewidth_percent_of_frequency": 1.0, "cubic_forces_at_classical_thermal_displacements_percent_of_harmonic": 11, "four_phonon_percent_of_heat_carrying_phonons_scattering": 2, "tunnelling_percent_of_conductivity": 2}, "ground_state": {"method": "r²SCAN", "program": "dft", "energy_above_hull_meV_per_atom": 0, "magnetic_order": "none"}, "notes_on_the_results": {"notes": ["The direction of the lowest principal value lies 34° from c.", "The conductivity would be 2% higher without four-phonon scattering, and unchanged in the relaxation-time approximation.", "Our own correction for the longest sound waves, which phono3py's mesh samples poorly, gives 12% of the conductivity.", "Tunnelling isn't calculated again for the mean values without four-phonon scattering, with one isotope of each element and in grains, but is held at 0.39 W/(m K).", "By the fitted force constants, the lowest optical mode at Γ is 152 cm⁻¹, with 65% of its kinetic energy on O and 29% on Nb; and the lowest mode of the waves that double the cell, at q = (0, 0, 1/2), is 110 cm⁻¹, with 85% of its kinetic energy on Nb.", "A separate calculation of its harmonic spectrum, by frozen waves, found no imaginary mode at its own wavevectors."]}, "run_times": {"this_property": ["Drawing of randomly displaced supercells: 2 s on 4 vCPUs (AMD EPYC).", "r²SCAN single point, 42 runs: from 8 s (60 atoms, 2×2×2 k-mesh) to 37 s (60 atoms, 12 k-points) on 16 vCPUs, summing to 8.2 min.", "r²SCAN single point, 80 runs: from 11 s (36 atoms, 2×2×2 k-mesh) to 26 s (48 atoms, 9 k-points) on 4 vCPUs (AMD EPYC), summing to 24 min.", "r²SCAN DFPT permittivity and Born charges with their ground state (12 atoms, 120 k-points, further k-points of its own for the field's response): 11 s on 16 vCPUs (AMD EPYC).", "phono3py and FourPhonon, phonon Boltzmann transport with three-phonon scattering and randomly sampled four-phonon processes, after a fit of force constants to given forces (12 atoms, 729 three-phonon q-points): 5.3 min on 16 vCPUs (AMD EPYC).", "Together these used 5.3 vCPU-hours."]}}